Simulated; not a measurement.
{"formula": "CaNiPtSi2", "space_group": "I-4m2", "property": "plasma frequency and Fermi velocity", "method": {"name": "r²SCAN", "program": "The DFT code and BoltzTraP2 26.3.1", "known_error": "In our tests on 28 metals, its plasma frequencies missed the measured ones by 13% in the median and were mostly too high, most of all in the magnets Fe and FeSn, at 1.7 and 2.6 times the measured."}, "notes": ["BoltzTraP2 interpolated the bands from 264 irreducible k-points. The sums over the Fermi surface are at 300 K, without spin–orbit coupling. The plasma frequency is Drude's, unscreened. All electrons are taken to have one mean free path λ, which isn't calculated. Correlations that make electrons heavier are left out."], "structure": {"cell": {"a": 4.06, "c": 9.879}, "sites": [["Ca", "2a", 0, 0, 0], ["Ni", "2c", 0, 0.5, 0.25], ["Pt", "2d", 0, 0.5, 0.75], ["Si", "4e", 0, 0, 0.376]], "relaxed_in": "r²SCAN", "starting_structure": "a calculated one from the Alexandria database"}, "values": {"plasma_frequency_eV": 4.95, "rms_fermi_velocity_1e5_m_per_s": 5.32, "resistivity_times_mean_free_path_1e-16_ohm_m2": 11.3, "lowest_plasma_frequency_eV": 4.88, "highest_plasma_frequency_eV": 4.99, "resistivity_times_mean_free_path_along_best_axis_1e-16_ohm_m2": 10.4, "resistivity_times_mean_free_path_along_worst_axis_1e-16_ohm_m2": 13.5}, "ground_state": {"method": "r²SCAN", "program": "dft", "energy_above_hull_meV_per_atom": 13, "magnetic_order": "none"}, "notes_on_the_results": {"notes": ["The plasma frequency is 4.99 eV in the ab plane and 4.88 along c, with a root mean square of 4.95. On their own k-mesh, these sums have 0.54 states per eV and atom at the Fermi level.", "The resistivity times λ is 10.4 × 10⁻¹⁶ Ω m² in the ab plane and 13.5 along c, with a harmonic mean of 11.3."]}, "run_times": {"this_property": ["r²SCAN single point with band energies, 3 runs (5 atoms, 512 k-points): from 9 s (bands at 89 k-points) to 23 s (bands at 320 k-points) on 4 vCPUs (AMD EPYC), summing to 47 s.", "BoltzTraP2, band interpolation and Boltzmann transport, 2 runs (5 atoms, 4 bands): 7 s (89 irreducible k-points) and 7 s (264 irreducible k-points) on 4 vCPUs (AMD EPYC).", "Together these used 4.1 vCPU-minutes."]}}